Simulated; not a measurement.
{"formula": "SrB2S4", "space_group": "Cc", "property": "elastic stiffness", "method": {"name": "r²SCAN, from the stresses under strains of about 1% with the atoms relaxed, at 0 K", "program": "dft", "known_error": "In our tests of r²SCAN on semiconductors and insulators without moments, the bulk modulus was typically 6% from the measured one (167 crystals), and the shear modulus 4%, mostly too high (57)."}, "notes": ["The constants are the independent ones, in Voigt's notation, with x along a and y in the plane of a and b.", "The first three moduli are a polycrystal's, as Hill's means of Reuss's and Voigt's bounds, and they give the sound speeds and the Debye temperature. The hydrostatic bulk modulus is a single crystal's, in the limit of zero pressure. The minimum conductivity is Cahill's estimate of what vibrations alone would carry in the same solid fully disordered, at high temperature, and isn't the crystal's.", "An elastically stable crystal can still have unstable vibrations.", "The remaining notes are on the crystal's structure and ground state.", "The gap in r²SCAN is typically 20 to 30% too narrow, by our tests."], "values": {"bulk_modulus_GPa": 37.5, "shear_modulus_GPa": 19.7, "young_modulus_GPa": 50.2, "poisson_ratio": 0.28, "elastically_stable": true, "elastic_constants_GPa": {"C11": 50.6, "C12": 27.7, "C13": 27.8, "C22": 54.9, "C23": 26.1, "C33": 96.3, "C44": 28.8, "C55": 23.4, "C66": 16.7, "C15": -5.7, "C25": -3.2, "C35": -25.8, "C46": -1.8}, "density_g_per_cm3": 2.79, "hydrostatic_bulk_modulus_GPa": 34.5, "bulk_modulus_bounds_GPa": [34.5, 40.6], "shear_modulus_bounds_GPa": [17.5, 21.8], "universal_anisotropy_index": 1.4, "bulk_over_shear_modulus": 1.91, "young_moduli_along_x_y_z_GPa": [34.1, 37.7, 55.5], "linear_compressibilities_along_x_y_z_per_TPa": [11.8, 9.25, 7.92], "longitudinal_sound_speed_km_per_s": 4.78, "transverse_sound_speed_km_per_s": 2.65, "mean_sound_speed_km_per_s": 2.96, "debye_temperature_K": 323, "minimum_lattice_thermal_conductivity_W_per_m_K": 0.76}, "structure": {"cell": {"a": 6.527, "b": 15.274, "c": 6.018, "beta": 109.6}, "sites": [["Sr", "4a", 0, 0.157, 0], ["B", "4a", 0.0759, 0.4813, 0.8921], ["B", "4a", 0.3023, 0.1357, 0.5715], ["S", "4a", 0.0993, 0.2189, 0.5142], ["S", "4a", 0.2606, 0.4921, 0.7073], ["S", "4a", 0.3189, 0.0555, 0.7965], ["S", "4a", 0.4671, 0.1373, 0.381]], "relaxed_in": "r²SCAN", "starting_structure": "a guess, made by putting other elements into another crystal's structure, and relaxing or resizing it with learned potentials"}, "ground_state": {"method": "r²SCAN", "program": "dft", "energy_above_hull_meV_per_atom": 9, "magnetic_order": "none"}, "notes_on_the_results": {"notes": ["The remaining notes are on the crystal's structure and ground state.", "The crystal lies 9 meV per atom above another structure of this formula, a measured one (COD 4027828) in space group P2_1/c."]}, "run_times": {"this_property": ["r²SCAN relaxation in a fixed cell for the elastic constants, 9 runs (14 atoms, 75 k-points): from 18 s to 40 s (both of those: 6 steps) on 16 vCPUs (Intel Xeon), summing to 4.3 min."]}}